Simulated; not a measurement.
{"formula": "Rb3Ag2HgCl9", "space_group": "P-3m1", "property": "Bader charges", "method": {"name": "r²SCAN+rVV10, with Bader's analysis of the density", "program": "our DFT code", "known_error": "In our tests on over 100 crystals, our DFT code's and VASP's mean charges of an element differed by 0.01 e in the median, and by about 0.3 e at most, in perchlorates, where our DFT code's match a calculation with all the electrons."}, "notes": ["A Bader charge is not an oxidation state: in a salt it's usually smaller, and in an alloy it also counts how the atoms share the space.", "Our own script averages the atoms' charges, and gives any maximum of the density on a bond between two like atoms of a non-metal or metalloid to those atoms.", "Electrons between the atoms, as in an electride, count as an atom's unless the density has a maximum there.", "The values leave out spin–orbit coupling.", "The remaining notes are on the crystal's structure and ground state.", "By the formula's charges, there are holes on its Ag, its Hg or its anions, which r²SCAN+rVV10 may spread too far. So the real crystal may have moments or a gap, as most other salts with such holes do in our calculations."], "values": {"mean_charges_e": {"Rb": 0.89, "Ag": 0.83, "Hg": 0.95, "Cl": -0.59}, "mean_basin_volumes_Å3": {"Rb": 28.7, "Ag": 15.5, "Hg": 18.2, "Cl": 29.4}}, "structure": {"cell": {"a": 7.226, "c": 8.854}, "sites": [["Rb", "1a", 0, 0, 0], ["Rb", "2d", "1/3", "2/3", 0.3318], ["Ag", "2d", "1/3", "2/3", 0.8396], ["Hg", "1b", 0, 0, 0.5], ["Cl", "3e", 0.5, 0, 0], ["Cl", "6i", 0.1686, 0.8314, 0.6705]], "relaxed_in": "r²SCAN+rVV10", "starting_structure": "a calculated one from the Alexandria database"}, "ground_state": {"method": "r²SCAN+rVV10", "program": "our DFT code", "energy_above_hull_meV_per_atom": 20, "magnetic_order": "none"}, "notes_on_the_results": {"notes": ["The remaining notes are on the crystal's structure and ground state.", "The ground state's Fermi level lies about 0.6 eV below a gap of about 1.1 eV, with 2 holes between them for every 15 atoms."]}, "run_times": {"this_property": ["Our DFT code, r²SCAN+rVV10 single point with Bader charges (15 atoms, 288 k-points): 14 s on 16 vCPUs (Intel Xeon)."]}}